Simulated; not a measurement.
{"formula": "MoBe12", "space_group": "I4/mmm", "property": "surface energy and work function", "of": {"face": "(1 0 0)", "terminations": ["MoBe4, with Be at 1.08 Å beneath it as cut", "Be, with Be at 0.44 Å and 4 Be at 0.72 Å beneath it as cut"]}, "method": {"name": "r²SCAN on a slab", "program": "dft", "known_error": "In our r²SCAN tests, work functions were 0.2 eV too low on average and up to 0.7 (37 faces of 16 crystals), and five elements' mean surface energies within 21% of measurement; compounds' are untested."}, "notes": ["The surface stress is rough: in our test on one face of a metal, it went from 0.8 to 1.9 N/m with the mesh and the thickness.", "The cut breaks 62.8 Be–Be (2.10 to 2.59 Å) and 23.1 Mo–Be (2.53 to 2.76 Å) bonds per nm², for the two new faces together.", "The slab's two sides differ, so its energy and stress are their means, and any pair of numbers is in the order of the terminations.", "The slab is bare and stoichiometric. A learned potential (PET-OMat) chose its cut and starting positions, from which r²SCAN relaxed it, with its middle held. A reconstruction may have been missed, and no other thickness was tried."], "structure": {"cell": {"a": 7.21, "c": 4.195}, "sites": [["Mo", "2a", 0, 0, 0], ["Be", "8f", 0.25, 0.25, 0.25], ["Be", "8i", 0.3505, 0, 0], ["Be", "8j", 0.2893, 0.5, 0]], "relaxed_in": "r²SCAN", "starting_structure": "a calculated one from the Materials Project", "slab": {"atoms": 39, "thickness_A": 10.8, "surface_cell": {"a": 4.2, "b": 7.21, "gamma": 90.0}}}, "values": {"mean_surface_energy_J_per_m2": 2.47, "work_function_eV": [5.12, 5.01], "mean_tensile_surface_stress_averaged_over_directions_N_per_m": 1.4, "outer_atoms_move_out_from_slab_middle_A": [{"Mo": -0.27, "Be": 0.04}, {"Be": -0.1}]}, "ground_state": {"method": "r²SCAN", "program": "dft", "energy_above_hull_meV_per_atom": 0, "magnetic_order": "none"}, "run_times": {"this_property": ["The learned potential PET-OMat, first guess at the structure, which DFT may not use (13 atoms): 12 s on 4 vCPUs (AMD EPYC).", "The learned potential PET-OMat, screening and relaxations of candidate slabs, 3 runs (at most 112 atoms): from 55 s (1 face) to 3.9 min (12 faces) on 16 vCPUs (Intel Xeon), summing to 5.8 min.", "r²SCAN relaxation in a fixed cell, 5 runs (cell with vacuum): from 18 s (26 atoms, 81 k-points, 5 steps) to 64 s (78 atoms, 28 k-points, 7 steps) on 16 vCPUs (AMD EPYC), summing to 2.6 min.", "r²SCAN single point, 10 runs: from 7 s (13 atoms, 13×13×13 k-mesh) to 78 s (78 atoms, 50 k-points, cell with vacuum) on 16 vCPUs, summing to 4.2 min.", "Together these used 3.4 vCPU-hours.", "These runs were for 5 cuts of its faces together."]}}